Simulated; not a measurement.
{"material": "amorphous Si₂Ta₂O₉ on Si₃Ge", "family": "amorphous insulators on silicon, germanium and other cubic channels", "design": {"channel": "Si3Ge", "host": "Ta", "guest": "Si", "share": 0.5, "nitrogen": 0}, "what": "one cell of amorphous Si₂Ta₂O₉", "formula": "Ta16O72Si16", "method": "Quenched from the melt with the learned potential PET-MAD, which also gave the vibrations, and relaxed with its cell in r²SCAN (our DFT code). The gap with vibrations is from one snapshot, so its difference from the gap at rest is noisy. A gap is at Γ. It passes over one filled level for every 20 anions, and up to as many empty ones that are spread over fewer than ten atoms. The optical permittivity is from r²SCAN in VASP.", "check_against_measurements": {"summary": "This method failed its check, against internal photoemission from one group on 12 channels and photoemission from seven groups on silicon. Between channels, a change in the insulator's conduction edge over the channel's valence edge was 0.68 eV off (root mean square), where 0.5 was allowed and predicting no change gives 0.70. A change of insulator was 0.69 eV off for electrons, against 0.64, and 0.87 for holes, against 0.92. Without silica, both were about twice as far off as predicting no change. Against internal photoemission, the conduction edges of insulators other than silica lay 0.5 eV too low on silicon, on average, and 0.5 eV too high on germanium. Barriers for holes were 0.7 eV too high on average, and Al₂O₃'s and HfO₂'s on silicon 0.9 to 2.3 eV too high. Nine of the alloy channels weren't compared, SiGe among them. The channel's gap, which the barrier for electrons subtracts, is unchecked, as are the density, the permittivity and the bonds.", "properties": {}}, "caveats": ["By our own rule, a cell is partly crystallised if its cations' strongest Bragg peak is over half a perfect crystal's. Glassy ones have 0.15 to 0.4 of it, and some lie between.", "The hybrid's gaps of these glasses can miss those of real films by about 2 eV either way. Silica's is 9.9 eV against a measured 8.9 (Afanas'ev and Stesmans, 2000)."], "quench_ps": 13.8, "partly_crystallised": false, "density_g_cm3": 4.215, "optical_permittivity_zz": 2.763, "gap_ev": {"r2scan": 4.291, "hse06": 5.408, "dielectric_dependent_pbe0": 7.269, "dielectric_dependent_pbe0_with_vibrations": 7.24}, "cations": {"Si": {"anions_around": 4.0, "median_bond_angstrom": 1.622}, "Ta": {"anions_around": 5.188, "median_bond_angstrom": 1.925}}, "largest_force_left_ev_angstrom": 0.05, "structure_from_learned_potential": {"lattice_angstrom": [[12.04, 0.0, 0.0], [0.0, 12.04, 0.0], [0.0, 0.0, 12.04]], "sites_fractional": [["Si", 0.3513, 0.0779, 0.3535], ["O", 0.907, 0.1221, 0.7153], ["O", 0.8243, 0.4119, 0.6436], ["Si", 0.8048, 0.291, 0.9966], ["O", 0.4008, 0.1969, 0.3182], ["O", 0.8734, 0.3687, 0.9029], ["O", 0.4007, 0.0508, 0.0519], ["O", 0.6473, 0.2662, 0.7525], ["O", 0.4851, 0.6591, 0.421], ["O", 0.0006, 0.7577, 0.9404], ["O", 0.2958, 0.022, 0.2429], ["O", 0.9716, 0.0743, 0.9242], ["O", 0.2371, 0.8039, 0.7664], ["O", 0.6045, 0.6834, 0.793], ["Ta", 0.8309, 0.0616, 0.8422], ["Si", 0.0188, 0.8477, 0.5025], ["O", 0.09, 0.2941, 0.9029], ["O", 0.1326, 0.8046, 0.5609], ["Si", 0.2972, 0.7649, 0.8791], ["Ta", 0.6226, 0.7068, 0.3556], ["O", 0.8666, 0.1958, 0.3147], ["Si", 0.5424, 0.8011, 0.1048], ["Ta", 0.1147, 0.127, 0.9531], ["O", 0.1055, 0.4651, 0.5001], ["O", 0.3507, 0.8758, 0.9409], ["O", 0.2104, 0.7076, 0.9654], ["O", 0.6438, 0.5517, 0.332], ["Ta", 0.1192, 0.725, 0.2729], ["O", 0.5201, 0.1145, 0.9016], ["O", 0.776, 0.7185, 0.3952], ["O", 0.0611, 0.5443, 0.9498], ["O", 0.601, 0.4131, 0.504], ["Ta", 0.2895, 0.9339, 0.1172], ["Si", 0.1532, 0.1764, 0.4406], ["O", 0.1834, 0.9999, 0.0176], ["O", 0.2681, 0.1994, 0.9541], ["O", 0.3955, 0.6786, 0.8526], ["O", 0.7435, 0.2372, 0.5187], ["Ta", 0.9942, 0.2406, 0.2227], ["Si", 0.814, 0.2742, 0.4091], ["O", 0.2639, 0.6521, 0.6146], ["Si", 0.6154, 0.9504, 0.7023], ["Ta", 0.6868, 0.3506, 0.6248], ["Ta", 0.4901, 0.9684, 0.9394], ["O", 0.4399, 0.2787, 0.1213], ["O", 0.2541, 0.0859, 0.4453], ["Si", 0.8295, 0.6869, 0.5131], ["O", 0.3984, 0.8262, 0.5281], ["O", 0.5349, 0.5188, 0.9185], ["Ta", 0.0151, 0.4169, 0.8679], ["Ta", 0.9474, 0.7939, 0.8003], ["Si", 0.7052, 0.7153, 0.7132], ["Ta", 0.9681, 0.4477, 0.5621], ["O", 0.3047, 0.3893, 0.2521], ["O", 0.5196, 0.3773, 0.2997], ["O", 0.4525, 0.3178, 0.8801], ["O", 0.0791, 0.1548, 0.3308], ["O", 0.5936, 0.8451, 0.4308], ["O", 0.9097, 0.5799, 0.5057], ["O", 0.2107, 0.2963, 0.4292], ["O", 0.3054, 0.5315, 0.4275], ["O", 0.1371, 0.0975, 0.7846], ["O", 0.2539, 0.7426, 0.3601], ["O", 0.6909, 0.8434, 0.6768], ["O", 0.8424, 0.9075, 0.8614], ["O", 0.6207, 0.4659, 0.7253], ["O", 0.6838, 0.3515, 0.9827], ["Ta", 0.0427, 0.0641, 0.6657], ["O", 0.7784, 0.1664, 0.9472], ["O", 0.6142, 0.7583, 0.2085], ["O", 0.42, 0.8384, 0.145], ["O", 0.8237, 0.6986, 0.7766], ["O", 0.5947, 0.9123, 0.0405], ["O", 0.5433, 0.7112, 0.007], ["O", 0.0254, 0.804, 0.372], ["O", 0.0278, 0.4355, 0.7161], ["O", 0.0174, 0.9154, 0.7321], ["O", 0.0147, 0.9781, 0.5254], ["O", 0.0586, 0.676, 0.1297], ["O", 0.8763, 0.29, 0.1081], ["O", 0.449, 0.0008, 0.3995], ["O", 0.0725, 0.1792, 0.0993], ["Si", 0.4142, 0.3127, 0.2515], ["Ta", 0.5923, 0.3832, 0.8555], ["O", 0.5465, 0.9852, 0.5933], ["O", 0.5248, 0.913, 0.7976], ["O", 0.9243, 0.3378, 0.462], ["O", 0.7249, 0.6547, 0.5939], ["Si", 0.494, 0.9131, 0.4906], ["O", 0.1232, 0.5763, 0.308], ["Si", 0.622, 0.4253, 0.3706], ["Si", 0.172, 0.7347, 0.6689], ["Ta", 0.3388, 0.6815, 0.4741], ["Si", 0.5205, 0.647, 0.8911], ["O", 0.908, 0.7882, 0.5577], ["O", 0.0929, 0.1729, 0.5619], ["O", 0.1907, 0.8322, 0.176], ["O", 0.7359, 0.3605, 0.3415], ["Si", 0.0848, 0.6699, 0.9997], ["O", 0.0576, 0.6927, 0.7293], ["O", 0.6957, 0.0421, 0.7569], ["Ta", 0.1957, 0.4383, 0.3614], ["Ta", 0.4128, 0.2075, 0.9866], ["O", 0.0652, 0.3682, 0.2623]]}, "structure_after_r2scan": {"lattice_angstrom": [[12.239, -0.117, -0.099], [-0.117, 12.291, -0.121], [-0.099, -0.121, 11.78]], "sites_fractional": [["Si", 0.3477, 0.0821, 0.3598], ["O", 0.9055, 0.1107, 0.7095], ["O", 0.8265, 0.4183, 0.6424], ["Si", 0.8115, 0.2948, 0.99], ["O", 0.3997, 0.198, 0.3254], ["O", 0.8816, 0.3662, 0.895], ["O", 0.3983, 0.0491, 0.054], ["O", 0.6508, 0.2707, 0.754], ["O", 0.4878, 0.6553, 0.4433], ["O", 0.01, 0.7576, 0.9367], ["O", 0.2927, 0.0241, 0.2461], ["O", 0.9751, 0.0792, 0.9233], ["O", 0.2366, 0.8033, 0.7666], ["O", 0.6073, 0.6803, 0.7963], ["Ta", 0.8352, 0.0596, 0.8427], ["Si", 0.0207, 0.8428, 0.4988], ["O", 0.0965, 0.2928, 0.9019], ["O", 0.1334, 0.8036, 0.5581], ["Si", 0.3008, 0.7628, 0.8775], ["Ta", 0.6173, 0.7051, 0.3672], ["O", 0.8634, 0.2016, 0.3081], ["Si", 0.5334, 0.7996, 0.1125], ["Ta", 0.1191, 0.1294, 0.9517], ["O", 0.0989, 0.4748, 0.4929], ["O", 0.3506, 0.8735, 0.9437], ["O", 0.2163, 0.7024, 0.9624], ["O", 0.6395, 0.5522, 0.3401], ["Ta", 0.1251, 0.7203, 0.2697], ["O", 0.5257, 0.1076, 0.9109], ["O", 0.7714, 0.7248, 0.3943], ["O", 0.0652, 0.5446, 0.9398], ["O", 0.6022, 0.4102, 0.5061], ["Ta", 0.2861, 0.9348, 0.1176], ["Si", 0.1513, 0.1839, 0.4438], ["O", 0.1832, 0.0035, 0.0177], ["O", 0.2741, 0.1922, 0.9442], ["O", 0.3973, 0.6802, 0.8454], ["O", 0.7461, 0.2431, 0.5143], ["Ta", 0.9947, 0.2442, 0.2209], ["Si", 0.81, 0.2808, 0.401], ["O", 0.2588, 0.6521, 0.6148], ["Si", 0.6141, 0.9457, 0.7092], ["Ta", 0.6916, 0.352, 0.6255], ["Ta", 0.4912, 0.9652, 0.9496], ["O", 0.4371, 0.273, 0.1238], ["O", 0.2507, 0.0972, 0.4495], ["Si", 0.8281, 0.6893, 0.5115], ["O", 0.392, 0.8277, 0.5302], ["O", 0.5305, 0.5195, 0.9172], ["Ta", 0.0229, 0.4118, 0.8634], ["Ta", 0.95, 0.7962, 0.7976], ["Si", 0.7044, 0.7167, 0.7153], ["Ta", 0.9651, 0.4555, 0.5575], ["O", 0.3012, 0.3804, 0.2543], ["O", 0.5139, 0.3794, 0.3011], ["O", 0.4621, 0.3108, 0.882], ["O", 0.0761, 0.1614, 0.3316], ["O", 0.5818, 0.8462, 0.4295], ["O", 0.9035, 0.5839, 0.5028], ["O", 0.2047, 0.3042, 0.4396], ["O", 0.3057, 0.5316, 0.4281], ["O", 0.1353, 0.0949, 0.7818], ["O", 0.2609, 0.7363, 0.3565], ["O", 0.6862, 0.841, 0.6801], ["O", 0.8504, 0.9087, 0.8626], ["O", 0.6271, 0.4661, 0.7279], ["O", 0.6945, 0.3577, 0.9815], ["Ta", 0.0408, 0.0597, 0.6603], ["O", 0.7842, 0.1711, 0.9426], ["O", 0.5986, 0.7483, 0.2168], ["O", 0.4149, 0.842, 0.15], ["O", 0.8237, 0.7041, 0.776], ["O", 0.5917, 0.9086, 0.0545], ["O", 0.5346, 0.7121, 0.0096], ["O", 0.0269, 0.7931, 0.3677], ["O", 0.0313, 0.4282, 0.7088], ["O", 0.0209, 0.913, 0.7281], ["O", 0.0187, 0.9721, 0.5161], ["O", 0.0644, 0.672, 0.1239], ["O", 0.8831, 0.2963, 0.1044], ["O", 0.4399, 0.0046, 0.4092], ["O", 0.0762, 0.1835, 0.0989], ["Si", 0.4103, 0.3096, 0.2552], ["Ta", 0.5953, 0.3867, 0.8587], ["O", 0.5435, 0.9805, 0.6002], ["O", 0.5275, 0.9081, 0.8062], ["O", 0.9189, 0.3492, 0.4522], ["O", 0.7225, 0.659, 0.5906], ["Si", 0.4866, 0.9133, 0.4934], ["O", 0.1334, 0.5734, 0.2985], ["Si", 0.6192, 0.4261, 0.3707], ["Si", 0.1691, 0.7344, 0.6674], ["Ta", 0.3399, 0.6801, 0.4783], ["Si", 0.5182, 0.6459, 0.8903], ["O", 0.9103, 0.7882, 0.5574], ["O", 0.0859, 0.1722, 0.5623], ["O", 0.19, 0.8324, 0.175], ["O", 0.7282, 0.3614, 0.3343], ["Si", 0.0907, 0.6677, 0.9916], ["O", 0.0553, 0.693, 0.7237], ["O", 0.6965, 0.0373, 0.7623], ["Ta", 0.1953, 0.4395, 0.3613], ["Ta", 0.4161, 0.2017, 0.9846], ["O", 0.0662, 0.3698, 0.2618]]}, "run_times": ["r²SCAN and HSE06 on the channel's crystal in our DFT code (8 atoms): 120 s on 16 vCPUs (Intel Xeon).", "melt, quench and vibrations of the glass with PET-MAD, 6 runs (104 atoms): 1,718 to 2,191 s each on 4 vCPUs (AMD EPYC).", "r²SCAN relaxation of the glass in our DFT code, 6 runs (104 atoms): 182 to 539 s each on 16 vCPUs (AMD EPYC, Intel Xeon).", "levels of the glass in our DFT code, once with HSE06 and twice with dielectric-dependent PBE0, 6 runs (104 atoms): 229 to 577 s each on 16 vCPUs (AMD EPYC, Intel Xeon).", "melt and quench of the insulator on the channel with PET-MAD, 10 runs (221 atoms): 585 to 1,958 s each on 16 vCPUs (AMD EPYC, Intel Xeon).", "r²SCAN relaxation of the stack in our DFT code, 10 runs (221 atoms): 124 to 564 s each on 16 vCPUs (AMD EPYC, Intel Xeon)."]}